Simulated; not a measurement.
{"formula": "Y2Ni4RhGe3", "space_group": "P-4m2", "property": "orbital make-up of the electronic states", "method": {"name": "r²SCAN, with Löwdin's projections of the states", "program": "our DFT code", "known_error": "In our tests on 61 crystals, our DFT code and VASP agreed within 0.05 eV on a centre and 1 point on a share nine times in ten, but another choice of orbitals often changes a share by 10 to 60% of itself, and typically moves a centre by 0.1 eV, or by 0.3 for an early metal's d and 0.7 for a metal's p."}, "notes": ["Our DFT code projects the states on free atoms' orbitals, made orthogonal by Löwdin's method, and our own script averages over energy, so counts and shares are approximate.", "A shell's centre is the mean energy of the middle 80% of its filled states, over all its element's atoms, and its marks are the means around their 10% and 90% points. Its count includes its share of the bonds, so a formally empty shell has one too.", "Energies are from the Fermi level, and states are counted down to −12 eV, or −17 for Y 4d, Ge 4s and Ge 4p. A shell may have gaps between its marks, so its centre is a mean and needn't be a level. Weight in a distant band can pull a mark far out, and the centre too.", "Densities of states are of both spins, and are converged to about 5%, except beside narrow peaks and in dips. Those at the Fermi level are averaged over about 0.1 eV, so beside a steep edge they take in its tail.", "The rest of the states lies in shells that aren't named, such as most elements' outer s, or in no orbital, as between the atoms. Most metals' empty p shells aren't projected on, so their neighbours' counts and shares take in part of that weight.", "The d shell of Y is wide enough to take in part of the neighbours' states, so its weight in the filled states and at the Fermi level can be too high."], "values": {"filled_shells": {"Y 4d": {"electrons_per_atom": 2.1, "centre_eV": -2.75, "lower_mark_eV": -7.6, "upper_mark_eV": -0.4}, "Ni 3d": {"electrons_per_atom": 8.9, "centre_eV": -2.13, "lower_mark_eV": -3.6, "upper_mark_eV": -0.8}, "Rh 4d": {"electrons_per_atom": 8.4, "centre_eV": -2.67, "lower_mark_eV": -4.5, "upper_mark_eV": -0.5}, "Ge 4s": {"electrons_per_atom": 1.4, "centre_eV": -9.41, "lower_mark_eV": -10.5, "upper_mark_eV": -5.1}, "Ge 4p": {"electrons_per_atom": 3.1, "centre_eV": -3.64, "lower_mark_eV": -5.4, "upper_mark_eV": -1.0}}, "states_at_the_fermi_level_per_eV_per_atom": 0.79, "mean_states_per_eV_per_atom_in_ranges_from_the_fermi_level": {"−1.5 to 0 eV": 0.95, "−0.3 to 0 eV": 0.99, "0 to 0.3 eV": 0.68, "0 to 1.5 eV": 0.51}, "shares_at_the_fermi_level_percent": {"Ni 3d": 43, "Ge 4p": 18, "Rh 4d": 16, "Y 4d": 15, "Ge 4s": 2, "the rest": 6}, "states_at_the_fermi_level_per_eV_per_atom_of_its_element": {"Y 4d": 0.6, "Ni 3d": 0.85, "Rh 4d": 1.28, "Ge 4s": 0.052, "Ge 4p": 0.46}}, "structure": {"cell": {"a": 3.96, "c": 10.017}, "sites": [["Y", "2g", 0, 0.5, 0.2506], ["Ni", "1a", 0, 0, 0], ["Ni", "1b", 0.5, 0.5, 0], ["Ni", "2g", 0, 0.5, 0.6412], ["Rh", "1c", 0.5, 0.5, 0.5], ["Ge", "1d", 0, 0, 0.5], ["Ge", "2g", 0, 0.5, 0.8721]], "relaxed_in": "r²SCAN", "starting_structure": "a calculated one from the Alexandria database"}, "ground_state": {"method": "r²SCAN", "program": "our DFT code", "energy_above_hull_meV_per_atom": 70, "magnetic_order": "none"}, "notes_on_the_results": {"notes": ["Within 1.5 eV of the Fermi level the density of states, per eV and atom and averaged over about 0.1 eV, is highest (1.62) at −1.30 eV. Within 1.5 eV of the Fermi level it is lowest (0.34) at +1.25 eV."]}, "run_times": {"this_property": ["Our DFT code, r²SCAN single point with density of states (10 atoms, 324 k-points, 2,023-point k-mesh for the density of states): 34 s on 16 vCPUs (AMD EPYC)."]}}